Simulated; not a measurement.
{"formula": "Co4Ni7Ir", "space_group": "P-1", "property": "magnetic moments under pressure", "method": {"name": "r²SCAN, from cells of slightly less and more volume with the shape and atoms relaxed, at 0 K", "program": "dft", "known_error": "In our tests of r²SCAN on three strongly magnetic metals, the net moment's fall with pressure was within 12% of the measured one in two of them, but three times too small in YFe₂, and in 29 crystals whose d ln m/d ln V was 1 or more, another meta-GGA found no magnetic order in half, and typically differed by a factor of two in the rest."}, "notes": ["The values leave out spin–orbit coupling.", "The remaining notes are on the crystal's structure and ground state.", "r²SCAN puts the magnetic metals Cr, Fe and Co too low in energy beside many of their compounds, so one that has been made can seem unstable, most of all where that element is among its competing phases.", "r²SCAN can give a metal moments that are too large, or that the real one lacks, and can choose the wrong order."], "values": {"log_moment_slope_with_log_volume": 0.66, "hydrostatic_bulk_modulus_GPa": 227}, "structure": {"cell": {"a": 4.276, "b": 5.049, "c": 6.523, "alpha": 79.08, "beta": 72.69, "gamma": 89.77}, "sites": [["Co", "2i", 0.0043, 0.6685, 0.3388], ["Co", "2i", 0.4994, 0.9158, 0.3379], ["Ni", "1a", 0, 0, 0], ["Ni", "2i", 0.0002, 0.8382, 0.6644], ["Ni", "2i", 0.5001, 0.4159, 0.3373], ["Ni", "2i", 0.4994, 0.7558, 0.9993], ["Ir", "1c", 0, 0.5, 0]], "relaxed_in": "r²SCAN", "starting_structure": "a calculated one from the Alexandria database"}, "ground_state": {"method": "r²SCAN", "program": "dft", "energy_above_hull_meV_per_atom": 16, "magnetic_order": "ferromagnetic"}, "notes_on_the_results": {"notes": ["With 2% less and more volume (steps of 0.02 in ln V), and the shape and atoms relaxed, in the same magnetic order, the pressure changes by +4.77 and −4.31 GPa, which is a bulk modulus of 227 GPa. Each 1% of volume changes a by 0.29%, b by 0.38% and c by 0.30%, and the angles too.", "The integral of the spin density's size, which is 1.30 μB per atom, changes by −1.34% when squeezed and by +1.32% when stretched, so d ln m/d ln V is 0.66. The net moment changes by −0.151 and +0.149 μB per formula unit."]}, "run_times": {"this_property": ["r²SCAN relaxation in a fixed cell, 9 runs (12 atoms, 700 k-points, spin-polarised): from 55 s to 4.5 min (both of those: 3 steps) on 16 vCPUs, summing to 25 min."]}}